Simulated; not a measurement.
{"formula": "Fe4NiPt5", "space_group": "P4/mmm", "property": "relaxed structure and formation energy", "method": {"name": "r²SCAN", "program": "our DFT code", "known_error": "On magnetic metals in our tests, it missed measured formation enthalpies by 0.08 eV per atom and volumes by 2% on average. Its competing phases and elements may have used any of our builds. Put on one zero, their energies agreed within 0.13 meV per atom in nine of ten, but about one magnetic run in fifty ended in another state."}, "notes": ["A learned potential took the relaxation's first steps, and DFT finished it. No distortion of lower symmetry was looked for, except any that an order of spins or orbitals brings, so the crystal may be unstable against one.", "The values with spin–orbit coupling rest on a further run, with no atom moved and the spins started along c. All the others leave it out. In our tests on six compounds, our DFT code and VASP differed by 0.01 eV per atom on average in the coupling's effect on the formation energy.", "The hull is built from a list of measured and predicted phases of these elements, in the same method. Most of those were relaxed by a learned potential and then loosely by DFT, which in a few left the potential's cell as it was.", "In our tests the cohesive energies of 22 transition metals missed by 0.4 eV per atom on average, and a compound carries its elements' errors in proportion.", "The states at the Fermi level are averaged over about 0.1 eV.", "A label such as Fe1 counts that element's sites, in the structure's order.", "The formation energy is relative to ferromagnetic bcc Fe, ferromagnetic fcc Ni and fcc Pt.", "Our list of phases has no other structure of this formula, so none was compared.", "r²SCAN puts the magnetic metals Cr, Fe and Co too low in energy beside many of their compounds, so one that has been made can seem unstable, most of all where that element is among its competing phases. In our tests, the formation energies of CoSb, Co₂P, Zr₂Co, HfCo₂, FeGe, FeSi and Cr₃Si lay about 0.1 to 0.2 eV per atom above measured ones, but those of Pt's alloys with Cr or Fe (CrPt₃, FePt, FePt₃ and Fe₃Pt) lay about as far below.", "r²SCAN can give a metal moments that are too large, or that the real one lacks, and can choose the wrong order."], "values": {"formation_energy_eV_per_atom": -0.296, "energy_above_hull_meV_per_atom": 31, "cohesive_energy_eV_per_atom": 5.47, "band_gap_eV": 0.0, "states_at_fermi_level_per_eV_per_atom": 0.79, "unenhanced_sommerfeld_coefficient_mJ_per_K2_per_mol_of_atoms": 1.87, "density_g_per_cm3": 15.19, "volume_Å3_per_atom": 13.74, "magnetic_order": "ferromagnetic", "kind_of_order_is_decided_in_this_method": true, "net_moment_μB_per_formula_unit": 15.5, "formation_energy_with_spin_orbit_eV_per_atom": -0.283, "band_gap_with_spin_orbit_eV": 0.0, "states_at_fermi_level_with_spin_orbit_per_eV_per_atom": 0.79, "dimensions_of_bonding": 3, "is_polar": false, "nearest_neighbours_Å": {"Ni–Pt": 2.64, "Fe–Pt": 2.67}, "neighbours": {"Fe1": "8 Pt (4 at 2.67 and 4 at 2.68 Å) and 4 Fe at 2.72 Å [cuboctahedron]", "Fe2": "8 Pt at 2.68 Å and 4 Fe at 2.72 Å [cuboctahedron]", "Ni": "8 Pt at 2.64 Å and 4 Ni at 2.72 Å [cuboctahedron]", "Pt1": "8 Fe at 2.68 Å and 4 Pt at 2.72 Å [cuboctahedron]", "Pt2": "4 Ni at 2.64 Å, 4 Fe at 2.67 Å and 4 Pt at 2.72 Å [cuboctahedron]", "Pt3": "8 Fe at 2.68 Å and 4 Pt at 2.72 Å [cuboctahedron]"}, "shortest_distances_of_other_pairs_Å": {"Fe–Ni": 3.66}, "lowest_mixture_of_other_formulas": [{"formula": "FePt", "space_group": "P4/mmm", "share_of_atoms": 0.6, "formation_energy_eV_per_atom": -0.341, "structure_is_from": "the Materials Project"}, {"formula": "FeNiPt2", "space_group": "P4/mmm", "share_of_atoms": 0.4, "formation_energy_eV_per_atom": -0.305, "structure_is_from": "the Materials Project"}], "energy_above_that_mixture_meV_per_atom": 31}, "structure": {"cell": {"a": 2.723, "c": 18.537}, "sites": [["Fe", "2g", 0, 0, 0.1974], ["Fe", "2g", 0, 0, 0.3992], ["Ni", "1a", 0, 0, 0], ["Pt", "1d", 0.5, 0.5, 0.5], ["Pt", "2h", 0.5, 0.5, 0.0973], ["Pt", "2h", 0.5, 0.5, 0.2983]], "relaxed_in": "r²SCAN", "before_relaxation": {"source": "a calculated one from the Alexandria database", "space_group": "P4/mmm", "cell": {"a": 2.722, "c": 18.806}, "sites": [["Fe", "2g", 0, 0, 0.1979], ["Fe", "2g", 0, 0, 0.3993], ["Ni", "1a", 0, 0, 0], ["Pt", "1d", 0.5, 0.5, 0.5], ["Pt", "2h", 0.5, 0.5, 0.0987], ["Pt", "2h", 0.5, 0.5, 0.2986]]}}, "run_times": {"relaxation_and_ground_state": ["The learned potential PET-OMat, first guess at the structure, which DFT may not use (10 atoms): 8 s on 4 vCPUs (AMD EPYC).", "Our DFT code, r²SCAN single point, 17 runs: from 10 s (10 atoms, 242 k-points, light settings) to 93 s (20 atoms, 128 k-points, spin-polarised, light settings) on 4 vCPUs (AMD EPYC), summing to 9.0 min.", "Our DFT code, r²SCAN single point, 17 runs (spin-polarised): from 14 s (10 atoms, 676 k-points) to 57 s (40 atoms, 64 k-points, light settings) on 16 vCPUs, summing to 7.6 min.", "Our DFT code, r²SCAN relaxation, 5 runs (spin-polarised): from 14 s (10 atoms, 288 k-points, 5 steps) to 46 s (20 atoms, 338 k-points, 4 steps) on 16 vCPUs (AMD EPYC), summing to 2.4 min.", "Our DFT code, r²SCAN single point (20 atoms, 121 k-points, spin-polarised, light settings): 99 s on 4 vCPUs (AMD EPYC).", "Our DFT code, r²SCAN relaxation (20 atoms, 144 k-points, spin-polarised, 7 steps): 2.8 min on 16 vCPUs (AMD EPYC).", "Our DFT code, r²SCAN single point with band energies (10 atoms, 676 k-points, bands at 198 k-points, spin-polarised): 19 s on 16 vCPUs (AMD EPYC).", "Our DFT code, r²SCAN single point with density of states (10 atoms, 162 k-points, 1,296-point k-mesh for the density of states, spin-polarised): 17 s on 16 vCPUs (AMD EPYC).", "Our DFT code, r²SCAN+SOC single point with density of states (10 atoms, 162 k-points, 1,296-point k-mesh for the density of states): 46 s on 16 vCPUs (AMD EPYC).", "Together these used 4.5 vCPU-hours."]}}